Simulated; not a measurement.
{"formula": "Nb3Ge", "space_group": "Pm-3n", "property": "the elastic constants, and the bulk, shear and Young's moduli, in HSE06+D3", "method": {"name": "small strains in HSE06, starting from the crystal as relaxed in HSE06+D3", "program": "dft", "run_in": "HSE06+D3", "in_general": "The crystal is relaxed in HSE06, with D3 dispersion if its ground state is in HSE06+D3 or has layers, chains or molecules, and strained slightly along each independent direction, in its magnetic order. Each cell's atoms are relaxed on a coarse k-mesh, and r²SCAN's change of stress on a fine one corrects for that, except in magnetic, correlated or nearly gapless insulators. The moduli are Hill's means at 0 K. The DFT code relaxes the crystal and each strained cell's atoms, and gives the stresses. Our own scripts combine them and fit the constants.", "caveats": ["Those differ slightly, which adds to the error of any difference between the runs, and can by itself fail a check."]}, "caution": "Some of these results are doubtful; see the notes after them.", "structure": {"cell": {"a": 5.047}, "sites": [["Nb", "6c", 0.25, 0, 0.5], ["Ge", "2a", 0, 0, 0]], "relaxed_in": "HSE06+D3", "starting_structure": "a calculated one from the Materials Project"}, "values": {"bulk_modulus_in_HSE06+D3_in_GPa": 209, "shear_modulus_in_HSE06+D3_in_GPa": 77, "Young's_modulus_in_HSE06+D3_in_GPa": 206}, "notes_on_the_results": {"notes": ["The DFT code strained the relaxed crystal in HSE06+D3. Its largest moment is 0.12 μB. Its stresses are corrected for a coarse k-mesh by runs of r²SCAN+rVV10. r²SCAN has next to no gap there, so that correction is rough.", "Elastic constants in GPa (atoms relaxed under strains of about 2%): C₁₁ = 307, C₁₂ = 160, C₄₄ = 79.8.", "A polycrystal, by Hill's mean: bulk modulus 209 GPa, shear modulus 77.1 GPa, Young's modulus 206 GPa, Poisson's ratio 0.34.", "With 125 k-points on the coarse mesh in place of 54, the bulk and shear moduli are 210 and 77.8 GPa, and single strains' stiffnesses move by up to 4%.", "Held at the hybrid's lattice and not its own, and with its atoms relaxed, r²SCAN+rVV10 gives a bulk modulus of 227 GPa and a shear modulus of 81.8 GPa."], "on_the_method": {"caveats": ["The DFT code strained the relaxed crystal in HSE06+D3. Its largest moment is 0.12 μB. Its stresses are corrected for a coarse k-mesh by runs of r²SCAN+rVV10.", "r²SCAN has next to no gap there, so that correction is rough.", "With 125 k-points on the coarse mesh in place of 54, the bulk and shear moduli are 210 and 77.8 GPa, and single strains' stiffnesses move by up to 4%."]}}, "run_times": {"this_calculation": ["r²SCAN+rVV10 relaxation in a fixed cell for the elastic constants, 3 runs (8 atoms, 14×14×14 k-mesh, spin-polarised): from 32 s (1 step) to 19 min (9 steps) on 16 vCPUs, summing to 32 min.", "r²SCAN+rVV10 relaxation in a fixed cell for the elastic constants, unconverged (8 atoms, 14×14×14 k-mesh, spin-polarised, 28 steps): 13 min on 16 vCPUs (AMD EPYC).", "r²SCAN+rVV10 single point for the elastic constants, 4 runs (8 atoms, 14×14×14 k-mesh): from 22 s to 3.1 min (spin-polarised) on 16 vCPUs, summing to 4.5 min.", "HSE06+D3 relaxation in a fixed cell for the elastic constants, 6 runs (8 atoms, 54 k-points, spin-polarised): from 33 s (1 step) to 17 min (7 steps) on 16 vCPUs, summing to 30 min.", "r²SCAN+rVV10 single point for the elastic constants, 6 runs (8 atoms): from 5 s (54 k-points) to 10 s (54 k-points, spin-polarised) on 4 vCPUs (AMD EPYC), summing to 39 s.", "HSE06+D3 single point for the elastic constants, 2 runs (8 atoms, 5×5×5 k-mesh): 28 to 40 s each on 16 vCPUs (AMD EPYC).", "Together these used 22 vCPU-hours."]}}